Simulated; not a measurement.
{"formula": "Sc4Mg3Co2", "space_group": "P2/m", "property": "altermagnetism and spin splitting", "method": {"name": "r²SCAN", "program": "dft", "known_error": "Its classing of a given order agreed with a second analysis for all 137 antiferromagnets in our tests, so it is as sure as the calculated order and structure."}, "notes": ["The remaining notes are on the crystal's structure and ground state.", "r²SCAN puts the magnetic metals Cr, Fe and Co too low in energy beside many of their compounds, so one that has been made can seem unstable, most of all where that element is among its competing phases.", "r²SCAN can give a metal moments that are too large, or that the real one lacks, and can choose the wrong order."], "caution": "The crystal's structure or ground state is in some doubt; see the notes after the results.", "values": {"is_altermagnet": false, "largest_spin_moment_within_a_sphere_μB": 1.13}, "structure": {"cell": {"a": 7.363, "b": 3.364, "c": 7.918, "beta": 109.78}, "sites": [["Sc", "2m", 0.0983, 0, 0.7203], ["Sc", "2m", 0.3971, 0, 0.1699], ["Mg", "1b", 0, 0.5, 0], ["Mg", "2n", 0.2917, 0.5, 0.4935], ["Co", "2n", 0.3475, 0.5, 0.8904]], "relaxed_in": "r²SCAN", "starting_structure": "a calculated one, made by putting other elements into a structure from the Materials Project or the Crystallography Open Database and relaxing it with the learned potential PET-OMat"}, "ground_state": {"method": "r²SCAN", "program": "dft", "energy_above_hull_meV_per_atom": 85, "magnetic_order": "antiferromagnetic", "kind_of_order_is_decided_in_this_method": false}, "notes_on_the_results": {"notes": ["In the calculated order, spins are parallel out to 5.93 Å, and opposed in all of the Co–Co pairs at 6.56 Å and in none at 6.73 Å. The real crystal's pattern can be another.", "It isn't an altermagnet, since a translation takes one spin's atoms to the other's, which makes the two spins' bands the same at every k-point. None of the orders that were searched is one.", "The remaining notes are on the crystal's structure and ground state.", "The magnetic order is undecided, since the lowest states are too close to rank with confidence."]}}